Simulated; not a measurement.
{"formula": "C18H14Cl2OTi", "space_group": "P-1", "property": "electric field gradients and quadrupole couplings", "method": {"name": "r²SCAN+rVV10", "program": "dft", "known_error": "In our tests on 74 crystals, 83 quadrupole couplings of various elements lay typically 10% from the measured ones, and within 25% four times in five, though small ones can be far off."}, "notes": ["The gradients are for atoms at rest. Vzz is the tensor's principal value of largest size. A coupling is the size of eQVzz/h, for the isotope's tabulated quadrupole moment Q (Stone, IAEA, INDC(NDS)-0833, 2021). A site's number counts its element's sites in the structure's order.", "Our tests had no ²H. Where water or a CH₃, NH₃ or NH₄ group turns, a measured coupling is an average, and can be far smaller.", "The remaining notes are on the crystal's structure and ground state.", "In a crystal of molecules, the gap in r²SCAN+rVV10 was typically 35 to 45% narrower than by G₀W₀ in our tests."], "structure": {"cell": {"a": 7.007, "b": 9.516, "c": 12.164, "alpha": 74.92, "beta": 81.36, "gamma": 86.77}, "sites": [["Ti", "2i", 0.087, 0.4584, 0.2252], ["H", "2i", 0.0211, 0.0863, 0.8212], ["H", "2i", 0.0028, 0.3941, 0.5816], ["H", "2i", 0.0069, 1.0047, 0.3309], ["H", "2i", 0.1569, 0.3293, 0.9237], ["H", "2i", 0.17, 0.0585, 0.024], ["H", "2i", 0.1844, 0.029, 0.4854], ["H", "2i", 0.2384, 0.61, 0.5766], ["H", "2i", 0.3376, 0.5673, 0.7872], ["H", "2i", 0.3861, 0.0836, 0.8395], ["H", "2i", 0.4088, 0.672, 0.2603], ["H", "2i", 0.417, 0.3061, 0.5841], ["H", "2i", 0.4715, 0.8707, 0.5302], ["H", "2i", 0.4453, 0.1346, 0.2071], ["H", "2i", 0.4967, 0.6222, 0.9304], ["C", "2i", 0.045, 0.3133, 0.7648], ["C", "2i", 0.0708, 0.4064, 0.6523], ["C", "2i", 0.0786, 0.8198, 0.1937], ["C", "2i", 0.1326, 0.9359, 0.3501], ["C", "2i", 0.1541, 0.3709, 0.8322], ["C", "2i", 0.1953, 0.5199, 0.6498], ["C", "2i", 0.1941, 0.8362, 0.2856], ["C", "2i", 0.2048, 0.828, 0.0795], ["C", "2i", 0.2327, 0.9494, 0.4373], ["C", "2i", 0.2482, 0.4969, 0.7606], ["C", "2i", 0.2393, 0.9629, 0.0015], ["C", "2i", 0.2966, 0.7055, 0.0501], ["C", "2i", 0.3579, 0.7499, 0.3097], ["C", "2i", 0.361, 0.9772, 0.8982], ["C", "2i", 0.3947, 0.8622, 0.4614], ["C", "2i", 0.4247, 0.7193, 0.9484], ["C", "2i", 0.4558, 0.855, 0.8721], ["C", "2i", 0.4573, 0.7626, 0.3971], ["O", "2i", 0.2633, 0.57, 0.1192], ["Cl", "2i", 0.0314, 0.2758, 0.1483], ["Cl", "2i", 0.2602, 0.3485, 0.3674]], "relaxed_in": "r²SCAN+rVV10", "starting_structure": "a measured one from the Crystallography Open Database"}, "values": {"sites": {"Ti": {"Vzz_1e21_V_per_m2": -3.79, "asymmetry": 0.51, "isotope": "49Ti", "quadrupole_coupling_size_MHz": 22.6, "highest_NQR_line_MHz": 4.71}, "H1": {"Vzz_1e21_V_per_m2": 2.59, "asymmetry": 0.01, "isotope": "2H", "quadrupole_coupling_size_MHz": 0.179, "highest_NQR_line_MHz": 0.134}, "H2": {"Vzz_1e21_V_per_m2": 2.95, "asymmetry": 0.06, "isotope": "2H", "quadrupole_coupling_size_MHz": 0.204, "highest_NQR_line_MHz": 0.156}, "H3": {"Vzz_1e21_V_per_m2": 2.85, "asymmetry": 0.07, "isotope": "2H", "quadrupole_coupling_size_MHz": 0.197, "highest_NQR_line_MHz": 0.151}, "H4": {"Vzz_1e21_V_per_m2": 2.85, "asymmetry": 0.06, "isotope": "2H", "quadrupole_coupling_size_MHz": 0.197, "highest_NQR_line_MHz": 0.15}, "H5": {"Vzz_1e21_V_per_m2": 2.84, "asymmetry": 0.08, "isotope": "2H", "quadrupole_coupling_size_MHz": 0.196, "highest_NQR_line_MHz": 0.151}, "H6": {"Vzz_1e21_V_per_m2": 2.88, "asymmetry": 0.06, "isotope": "2H", "quadrupole_coupling_size_MHz": 0.199, "highest_NQR_line_MHz": 0.152}, "H7": {"Vzz_1e21_V_per_m2": 2.87, "asymmetry": 0.05, "isotope": "2H", "quadrupole_coupling_size_MHz": 0.198, "highest_NQR_line_MHz": 0.151}, "H8": {"Vzz_1e21_V_per_m2": 2.92, "asymmetry": 0.05, "isotope": "2H", "quadrupole_coupling_size_MHz": 0.202, "highest_NQR_line_MHz": 0.154}, "H9": {"Vzz_1e21_V_per_m2": 2.89, "asymmetry": 0.06, "isotope": "2H", "quadrupole_coupling_size_MHz": 0.199, "highest_NQR_line_MHz": 0.153}, "H10": {"Vzz_1e21_V_per_m2": 2.86, "asymmetry": 0.07, "isotope": "2H", "quadrupole_coupling_size_MHz": 0.198, "highest_NQR_line_MHz": 0.152}, "H11": {"Vzz_1e21_V_per_m2": 2.88, "asymmetry": 0.06, "isotope": "2H", "quadrupole_coupling_size_MHz": 0.199, "highest_NQR_line_MHz": 0.152}, "H12": {"Vzz_1e21_V_per_m2": 2.87, "asymmetry": 0.05, "isotope": "2H", "quadrupole_coupling_size_MHz": 0.198, "highest_NQR_line_MHz": 0.151}, "H13": {"Vzz_1e21_V_per_m2": 2.85, "asymmetry": 0.06, "isotope": "2H", "quadrupole_coupling_size_MHz": 0.197, "highest_NQR_line_MHz": 0.151}, "H14": {"Vzz_1e21_V_per_m2": 2.85, "asymmetry": 0.07, "isotope": "2H", "quadrupole_coupling_size_MHz": 0.197, "highest_NQR_line_MHz": 0.151}, "C1": {"Vzz_1e21_V_per_m2": 2.45, "asymmetry": 0.07}, "C2": {"Vzz_1e21_V_per_m2": 2.46, "asymmetry": 0.28}, "C3": {"Vzz_1e21_V_per_m2": -0.88, "asymmetry": 0.68}, "C4": {"Vzz_1e21_V_per_m2": 2.86, "asymmetry": 0.17}, "C5": {"Vzz_1e21_V_per_m2": 2.21, "asymmetry": 0.35}, "C6": {"Vzz_1e21_V_per_m2": 2.42, "asymmetry": 0.32}, "C7": {"Vzz_1e21_V_per_m2": 2.53, "asymmetry": 0.6}, "C8": {"Vzz_1e21_V_per_m2": 1.79, "asymmetry": 0.79}, "C9": {"Vzz_1e21_V_per_m2": 3.11, "asymmetry": 0.1}, "C10": {"Vzz_1e21_V_per_m2": 2.85, "asymmetry": 0.26}, "C11": {"Vzz_1e21_V_per_m2": 2.85, "asymmetry": 0.23}, "C12": {"Vzz_1e21_V_per_m2": -3.42, "asymmetry": 0.44}, "C13": {"Vzz_1e21_V_per_m2": 2.79, "asymmetry": 0.13}, "C14": {"Vzz_1e21_V_per_m2": 2.78, "asymmetry": 0.08}, "C15": {"Vzz_1e21_V_per_m2": 3.02, "asymmetry": 0.09}, "C16": {"Vzz_1e21_V_per_m2": 2.31, "asymmetry": 0.35}, "C17": {"Vzz_1e21_V_per_m2": 3.11, "asymmetry": 0.08}, "C18": {"Vzz_1e21_V_per_m2": 3.11, "asymmetry": 0.06}, "O": {"Vzz_1e21_V_per_m2": 11.5, "asymmetry": 0.42, "isotope": "17O", "quadrupole_coupling_size_MHz": 7.13, "highest_NQR_line_MHz": 2.07}, "Cl1": {"Vzz_1e21_V_per_m2": 7.64, "asymmetry": 0.54, "Vzz_axis": "towards a neighbouring Ti", "isotope": "35Cl", "quadrupole_coupling_size_MHz": 15.1, "highest_NQR_line_MHz": 7.91}, "Cl2": {"Vzz_1e21_V_per_m2": 7.35, "asymmetry": 0.35, "Vzz_axis": "towards a neighbouring Ti", "isotope": "35Cl", "quadrupole_coupling_size_MHz": 14.5, "highest_NQR_line_MHz": 7.41}}}, "ground_state": {"method": "r²SCAN+rVV10", "program": "dft", "energy_above_hull_meV_per_atom": 168, "magnetic_order": "none"}, "notes_on_the_results": {"notes": ["By Löwdin's projections, Cl1's p orbital along the axis of Vzz holds 1.71 electrons, and the two across it 1.87 each on average; Cl2's p orbital along the axis of Vzz holds 1.71 electrons, and the two across it 1.88 each on average. These counts move charge from anions to cations, so they compare only between sites with like neighbours, and to about 0.03 electron. In our tests an imbalance of under 0.2 electron followed the gradient poorly.", "The remaining notes are on the crystal's structure and ground state.", "Its volume ends 5% smaller than in the measured structure from which it began. The calculation leaves out thermal and zero-point expansion."]}, "run_times": {"this_property": ["r²SCAN+rVV10 single point with electric field gradients (72 atoms, 60 k-points): 29 s on 16 vCPUs (AMD EPYC).", "r²SCAN+rVV10 single point (72 atoms, 60 k-points): 81 s on 16 vCPUs (Intel Xeon).", "Together these used 29 vCPU-minutes."]}}